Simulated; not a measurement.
{"formula": "BaLaFe2O6", "space_group": "Fm-3m", "property": "Bader charges", "method": {"name": "r²SCAN+U (U = 2.5 eV on Fe), with Bader's analysis of the density", "program": "our DFT code", "known_error": "In our tests on over 100 crystals, our DFT code's and VASP's mean charges of an element differed by 0.01 e in the median, and by about 0.3 e at most, in perchlorates, where our DFT code's match a calculation with all the electrons."}, "notes": ["A Bader charge is not an oxidation state: in a salt it's usually smaller, and in an alloy it also counts how the atoms share the space.", "Our own script averages the atoms' charges, and gives any maximum of the density on a bond between two like atoms of a non-metal or metalloid to those atoms.", "Electrons between the atoms, as in an electride, count as an atom's unless the density has a maximum there.", "The remaining notes are on the crystal's structure and ground state.", "r²SCAN+U can choose the wrong magnetic order, or give one to a crystal that really has none."], "caution": "The crystal's structure or ground state is in some doubt; see the notes after the results.", "structure": {"cell": {"a": 7.871}, "sites": [["Ba", "4a", 0, 0, 0], ["La", "4b", 0.5, 0.5, 0.5], ["Fe", "8c", 0.25, 0.25, 0.25], ["O", "24d", 0, 0.25, 0.25]], "relaxed_in": "r²SCAN+U (U = 2.5 eV on Fe)", "starting_structure": "a calculated one from the Materials Project"}, "values": {"mean_charges_e": {"Ba": 1.56, "La": 2.2, "Fe": 1.94, "O": -1.27}, "mean_basin_volumes_Å3": {"Ba": 19.4, "La": 18.3, "Fe": 6.9, "O": 11.7}}, "ground_state": {"method": "r²SCAN+U", "program": "our DFT code", "energy_above_hull_meV_per_atom": 48, "magnetic_order": "antiferromagnetic", "kind_of_order_is_decided_in_this_method": false}, "notes_on_the_results": {"notes": ["The remaining notes are on the crystal's structure and ground state.", "Another structure of this formula, one built by analogy with a form of BaLaMn₂O₆, in space group P4/mmm, lies 44 meV per atom below the crystal.", "The magnetic order is undecided, since the lowest states are too close to rank with confidence.", "The crystal comes out as a metal with its U, which suits insulators: a U favours moments, and an order of charges or orbitals that would open a gap can be missed."]}, "run_times": {"this_property": ["Our DFT code, r²SCAN+U single point with Bader charges (40 atoms, 256 k-points, spin-polarised): 52 s on 16 vCPUs (AMD EPYC)."]}}